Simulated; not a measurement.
{"formula": "Ti6FeSi2", "space_group": "P-62m", "property": "electric field gradients and quadrupole couplings", "method": {"name": "r²SCAN", "program": "dft", "known_error": "In our tests on 74 crystals, none a known magnet or with a U, 83 quadrupole couplings lay typically 10% from the measured ones, but small ones can be far off, and in four salts with nearly degenerate d orbitals Fe's Mössbauer splittings were mostly 1.6 to 3 times too large."}, "notes": ["The gradients are for atoms at rest. Vzz is the tensor's principal value of largest size. A coupling is the size of eQVzz/h, for the isotope's tabulated quadrupole moment Q (Stone, IAEA, INDC(NDS)-0833, 2021). A site's number counts its element's sites in the structure's order.", "The remaining notes are on the crystal's structure and ground state.", "r²SCAN puts the magnetic metals Cr, Fe and Co too low in energy beside many of their compounds, so one that has been made can seem unstable, most of all where that element is among its competing phases."], "caution": "Some of these results are doubtful; see the notes after them.", "structure": {"cell": {"a": 7.161, "c": 3.072}, "sites": [["Ti", "3f", 0.4031, 0, 0], ["Ti", "3g", 0.7457, 0, 0.5], ["Fe", "1a", 0, 0, 0], ["Si", "2d", "1/3", "2/3", 0.5]], "relaxed_in": "r²SCAN", "starting_structure": "a guess, made by putting other elements into a known structure and scaling its cell"}, "values": {"sites": {"Ti1": {"Vzz_1e21_V_per_m2": 2.98, "asymmetry": 0.99, "isotope": "49Ti", "quadrupole_coupling_size_MHz": 17.8, "highest_NQR_line_MHz": 3.41}, "Ti2": {"Vzz_1e21_V_per_m2": -1.29, "asymmetry": 0.94, "isotope": "49Ti", "quadrupole_coupling_size_MHz": 7.69, "highest_NQR_line_MHz": 1.49}, "Fe": {"Vzz_1e21_V_per_m2": 8.95, "asymmetry": 0.0}, "Si": {"Vzz_1e21_V_per_m2": 4.87, "asymmetry": 0.01}}}, "ground_state": {"method": "r²SCAN", "program": "dft", "energy_above_hull_meV_per_atom": 51, "magnetic_order": "antiferromagnetic"}, "notes_on_the_results": {"notes": ["At Fe and Si, a coarser mesh of k-points may change the gradient by up to a quarter, or by 0.04 × 10²¹ V/m² where it is small.", "The gradients are those of the magnetic state, whose order, uneven filling of the orbitals or slight distortion can give a site a gradient or an asymmetry that the structure's symmetry forbids. Where it makes a site's atoms differ, the largest is given. Vzz runs from −1.29 to +1.24 at Ti2. An NQR line leaves out the hyperfine field of that order, which would split it.", "Where the asymmetry is near 1, Vzz's sign and axis say little.", "The remaining notes are on the crystal's structure and ground state.", "DFT often gives a metal weak moments that the real one lacks, so this one's may not be real."]}, "run_times": {"this_property": ["r²SCAN single point with electric field gradients, 2 runs (18 atoms, spin-polarised): 2.9 min (320 k-points) and 6.0 min (784 k-points) on 16 vCPUs (AMD EPYC)."]}}